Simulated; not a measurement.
{"formula": "Ca2ZnO3", "space_group": "Cmc2_1", "property": "electric field gradients and quadrupole couplings", "method": {"name": "r²SCAN", "program": "dft", "known_error": "In our tests on 74 crystals, 83 quadrupole couplings of various elements lay typically 10% from the measured ones, and within 25% four times in five, though small ones can be far off."}, "notes": ["The gradients are for atoms at rest. Vzz is the tensor's principal value of largest size. A coupling is the size of eQVzz/h, for the isotope's tabulated quadrupole moment Q (Stone, IAEA, INDC(NDS)-0833, 2021). A site's number counts its element's sites in the structure's order.", "The remaining notes are on the crystal's structure and ground state.", "The gap in r²SCAN is typically 20 to 30% too narrow, by our tests."], "caution": "Some of these results are doubtful; see the notes after them.", "structure": {"cell": {"a": 11.246, "b": 6.483, "c": 4.83}, "sites": [["Ca", "8b", 0.1601, 0.1772, 0], ["Zn", "4a", 0, 0.3382, 0.4701], ["O", "4a", 0, 0.3683, 0.051], ["O", "8b", 0.1536, 0.1766, 0.5095]], "relaxed_in": "r²SCAN", "starting_structure": "a calculated one from the Alexandria database"}, "values": {"sites": {"Ca": {"Vzz_1e21_V_per_m2": -1.56, "asymmetry": 0.59, "isotope": "43Ca", "quadrupole_coupling_size_MHz": 1.54, "highest_NQR_line_MHz": 0.318}, "Zn": {"Vzz_1e21_V_per_m2": 3.41, "asymmetry": 0.99, "isotope": "67Zn", "quadrupole_coupling_size_MHz": 10.1, "highest_NQR_line_MHz": 2.67}, "O1": {"Vzz_1e21_V_per_m2": -4.59, "asymmetry": 0.63, "isotope": "17O", "quadrupole_coupling_size_MHz": 2.84, "highest_NQR_line_MHz": 0.798}, "O2": {"Vzz_1e21_V_per_m2": 4.52, "asymmetry": 0.05, "isotope": "17O", "quadrupole_coupling_size_MHz": 2.8, "highest_NQR_line_MHz": 0.84}}}, "ground_state": {"method": "r²SCAN", "program": "dft", "energy_above_hull_meV_per_atom": 100, "magnetic_order": "none"}, "notes_on_the_results": {"notes": ["Where the asymmetry is near 1, Vzz's sign and axis say little."]}, "run_times": {"this_property": ["r²SCAN single point with electric field gradients (12 atoms, 252 k-points): 16 s on 4 vCPUs (AMD EPYC)."]}}